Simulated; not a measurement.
{"formula": "CaIrSn3", "space_group": "I4mm", "property": "relaxed structure and formation energy", "method": {"name": "r²SCAN", "program": "dft", "known_error": "On alloys and other crystals with few anions or none in our tests, it missed measured formation enthalpies by 0.05 eV per atom and volumes by 1.5% on average. Its competing phases and elements may have used any of our builds. Put on one zero, their energies agreed within 0.13 meV per atom in nine of ten, but about one magnetic run in fifty ended in another state."}, "notes": ["A learned potential took the relaxation's first steps, and DFT finished it. No distortion of lower symmetry was looked for, except any that an order of spins or orbitals brings, so the crystal may be unstable against one.", "The values with spin–orbit coupling rest on a further run, with no atom moved. All the others leave it out.", "The hull is built from a list of measured and predicted phases of these elements, in the same method. Most of those were relaxed by a learned potential and then loosely by DFT, which in a few left the potential's cell as it was.", "In our tests the cohesive energies of 22 transition metals missed by 0.4 eV per atom on average, and a compound carries its elements' errors in proportion.", "The states at the Fermi level are averaged over about 0.1 eV.", "A label such as Sn1 counts that element's sites, in the structure's order.", "The formation energy is relative to fcc Ca, fcc Ir and grey Sn.", "Our list of phases has no other structure of this formula, so none was compared.", "r²SCAN puts grey tin, the reference for Sn, about 0.1 eV per atom too far below white tin, the metal (against the real difference in Mehl et al., arXiv:2010.07168). So a metal's formation energy can be about 0.1 eV too high for each Sn atom, as our fit to measured intermetallics also finds, with a wide scatter. That changes its energy above the hull only where elemental Sn is a competing phase."], "structure": {"cell": {"a": 4.769, "c": 11.053}, "sites": [["Ca", "2a", 0, 0, 0], ["Ir", "2a", 0, 0, 0.3478], ["Sn", "2a", 0, 0, 0.5759], ["Sn", "4b", 0, 0.5, 0.2497]], "relaxed_in": "r²SCAN", "before_relaxation": {"source": "a calculated one from the Alexandria database", "space_group": "I4mm", "cell": {"a": 4.804, "c": 11.14}, "sites": [["Ca", "2a", 0, 0, 0], ["Ir", "2a", 0, 0, 0.3503], ["Sn", "2a", 0, 0, 0.5785], ["Sn", "4b", 0, 0.5, 0.251]]}}, "values": {"formation_energy_eV_per_atom": -0.423, "energy_above_hull_meV_per_atom": 94, "cohesive_energy_eV_per_atom": 4.22, "band_gap_eV": 0.0, "states_at_fermi_level_per_eV_per_atom": 0.34, "unenhanced_sommerfeld_coefficient_mJ_per_K2_per_mol_of_atoms": 0.8, "density_g_per_cm3": 7.77, "volume_Å3_per_atom": 25.14, "magnetic_order": "none", "formation_energy_with_spin_orbit_eV_per_atom": -0.414, "band_gap_with_spin_orbit_eV": 0.0, "states_at_fermi_level_with_spin_orbit_per_eV_per_atom": 0.36, "dimensions_of_bonding": 3, "is_polar": true, "nearest_neighbours_Å": {"Ir–Sn": 2.52, "Ca–Sn": 3.47}, "neighbours": {"Ca": "12 Sn (4 at 3.47 and 8 at 3.65 Å) and 5 Ir (4 at 3.77 and 1 at 3.84 Å)", "Ir": "5 Sn (1 at 2.52 and 4 at 2.62 Å) and 5 Ca (4 at 3.77 and 1 at 3.84 Å)", "Sn1": "1 Ir at 2.52 Å, 4 Sn at 3.06 Å and 4 Ca at 3.47 Å", "Sn2": "2 Ir at 2.62 Å (131° apart), 6 Sn (2 at 3.06 and 4 at 3.37 Å) and 4 Ca at 3.65 Å [distorted cuboctahedron]"}, "lowest_mixture_of_other_formulas": [{"formula": "CaIr2Sn4", "space_group": "Pnma", "share_of_atoms": 0.7, "formation_energy_eV_per_atom": -0.505, "structure_is_from": "Alexandria"}, {"formula": "CaSn2", "space_group": "R-3m", "share_of_atoms": 0.3, "formation_energy_eV_per_atom": -0.548, "structure_is_by_analogy": true}], "energy_above_that_mixture_meV_per_atom": 94}, "notes_on_the_results": {"notes": ["The relaxed crystal is itself among the listed phases, one built by analogy with a form of CaIrSi₃.", "No lower state came from starting with parallel or opposed spins."]}, "run_times": {"relaxation_and_ground_state": ["The learned potential PET-MAD, first guess at the structure, which DFT may not use (5 atoms): 10 s on 4 vCPUs (Intel Xeon).", "r²SCAN single point, 7 runs: from 6 s (10 atoms, 128 k-points, spin-polarised, light settings) to 30 s (5 atoms, 864 k-points) on 4 vCPUs, summing to 1.7 min.", "r²SCAN single point (10 atoms, 128 k-points, spin-polarised, light settings): 9 s on 16 vCPUs (Intel Xeon).", "r²SCAN relaxation (5 atoms, 288 k-points, 5 steps): 11 s on 4 vCPUs (AMD EPYC).", "r²SCAN relaxation (5 atoms, 864 k-points, 4 steps): 12 s on 16 vCPUs (Intel Xeon).", "r²SCAN single point with band energies (5 atoms, 400 k-points, bands at 153 k-points): 10 s on 4 vCPUs (AMD EPYC).", "r²SCAN single point with density of states (5 atoms, 147 k-points, 1,176-point k-mesh for the density of states): 10 s on 4 vCPUs (AMD EPYC).", "r²SCAN+SOC single point with density of states (5 atoms, 147 k-points, 1,176-point k-mesh for the density of states): 17 s on 16 vCPUs (Intel Xeon).", "Together these used 20 vCPU-minutes."]}}